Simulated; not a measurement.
{"formula": "CuAuSb", "space_group": "F-43m", "property": "optical response and colour of a metal", "method": {"name": "r²SCAN", "program": "dft", "known_error": "In our tests on 21 metals, its reflectance near 633 nm missed the measured one by 4 percentage points in the median, but by 19 to 28 in copper, TiN and AuAl₂, and in an earlier test by 38 in VN."}, "notes": ["The spectrum is that of independent particles, without local fields or spin–orbit coupling. The free electrons' damping isn't calculated, but taken as 0.1 eV. The transitions between bands are smeared by 0.1 eV, and their lifetimes, which would smooth peaks and dips, are left out.", "A reflectance is a flat surface's at normal incidence, and the colour is that of its mirror reflection in daylight. They and ε are means over polarisations. The film is free-standing and has that mean ε, and the sunlight is AM1.5G. The sphere is far smaller than the wavelength, and a value for a range is a mean over photon energy. The dip is the lowest clear local minimum from 390 to 750 nm, and its place is only rough.", "r²SCAN puts the filled d bands of Cu and Au too high, so any transitions from them begin too low, in a true metal by some tenths of an eV.", "The lowest plasmon is taken as the first energy at which ε₁ rises through zero with an ε₂ under 2, or under 5 if that zero is sharp. The strongest peak of energy loss can lie far higher. Over 8 eV ε₁ often grazes zero, so the plasmon can be many eV wide, and another zero could have counted. Its energy hasn't been tested against measurement."], "structure": {"cell": {"a": 6.154}, "sites": [["Cu", "4a", 0, 0, 0], ["Au", "4c", 0.25, 0.25, 0.25], ["Sb", "4d", 0.75, 0.75, 0.75]], "relaxed_in": "r²SCAN", "starting_structure": "a calculated one from the Alexandria database"}, "values": {"unscreened_plasma_energy_of_free_electrons_eV": 7.83, "lowest_plasmon_eV": 13.21, "interband_onset_eV": null, "reflectance_percent": {"450 nm": 75, "550 nm": 71, "633 nm": 56, "650 nm": 53}, "permittivity_at_633_nm": {"ε1": 4.4, "ε2": 26}, "dip_in_reflectance": {"wavelength_nm": 660, "reflectance_percent": 52}, "interband_ε2": {"0.5 eV": 16, "0.75 eV": 18, "1 eV": 8.7, "1.25 eV": 22, "1.5 eV": 19, "2 eV": 30, "3 eV": 8.1, "5 eV": 4.5}, "colour_CIELAB": {"L*": 87, "a*": -7, "b*": -5, "C*": 9}, "sunlight_absorbed_by_an_opaque_piece_percent": 28, "daylight_through_a_10_nm_film_percent": 12, "absorption_of_a_small_sphere_in_water_um2_per_um3": {"400 to 700 nm": 11, "700 to 1350 nm": 5.1}, "mean_interband_ε2_from_800_to_2500_nm": 17}, "ground_state": {"method": "r²SCAN", "program": "dft", "energy_above_hull_meV_per_atom": 78, "magnetic_order": "none"}, "notes_on_the_results": {"notes": ["The mean ε₁ first rises through zero at 1.85 eV, but with an ε₂ of 19 that is too damped to count as a plasmon. The lowest zero that is sharp, or has little loss, is the plasmon at 13.21 eV.", "Up to 8 eV, the mean ε₂ of the transitions between bands has local peaks of 22 at 1.4 eV and 35 at 2.2 eV. It is already over 1 at 0.3 eV, the lowest energy that is looked at, so no onset is given. A clear window, in which it stays under 1 just above the plasmon, is looked for only where the plasmon lies under 5 eV.", "Between 0.5 and 5 eV, a small sphere of it in water absorbs with its most prominent peak at 1.80 eV, where its cross-section for each volume is 11 μm² per μm³ and ε is −2.6 + 18i. By 5 eV that cross-section has risen further, to 110. The sphere's plasmon needs ε₁ near −3.5 and a small ε₂."]}, "run_times": {"this_property": ["r²SCAN single point with independent-particle optics (3 atoms, 1,024 k-points, 46 bands, k·p interpolation between the k-points): 22 s on 4 vCPUs (Intel Xeon)."]}}